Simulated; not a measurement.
{"material": "amorphous SiO₂/largely crystalline HfO₂ with an oxide layer of 75% Be and 25% In", "family": "dipole layers between amorphous silica and largely crystalline hafnia", "design": {"dopant": "In", "codopant": "Be", "share": 75}, "added_cations_1e14_per_cm2": {"Be": 5.44, "In": 1.81}, "method": "Learned potentials made this structure. NEP89 quenched the two films, and PET-MAD relaxed them, and then, with every mass set to 25 u, melted the middle of the stack at 5000 K, held it at 3200 K for 4.5 ps, cooled it to 1400 K in 9 ps and then to 100 K, and relaxed it. r²SCAN at 500 eV (PAW, Γ point, dipole correction) then relaxed it for up to 12 steps, towards 0.12 eV/Å. Atoms tagged 0 stayed where the potentials put them, and those tagged 2 moved as one body. The undoped stacks' and crystalline oxides' values were calculated beforehand in the DFT code, with the same PAW files. A threshold shift is the vacuum step of a blank, which is the same stack with a layer of HfO₂, less this stack's.", "check_against_measurements": "This method missed its check: for six elements, differences between mean shifts were 0.32 V off, where 0.25 was allowed and predicting no change gives 0.44. That supports a large change's direction, and not its size. The other quantities are unchecked. No measured shift was compared for Be. No measured shift was compared for In.", "limits": "There is no silicon channel, gate metal or fixed charge, and the layer was put at the interface by hand. The potentials have no explicit long-range electrostatics. PET-MAD's energies favour large dipoles more than r²SCAN's do, so it probably exaggerates differences between layers. The slab's free faces can set its gap. The melt's height is fixed by an assumed volume for each oxide, which the added thickness mostly repeats.", "note": "This is one small glass. Its step scatters from glass to glass by 0.6 to 1.2 V, depending on the layer, so only the mean of many is a prediction. A state's shares are as the DFT code divides it among the atoms, and another division would give other shares.", "zero_of_the_shifts": "The blank only adds HfO₂ to HfO₂, which should shift nothing, yet its vacuum step lies 0.26 ± 0.05 V from that of the stack with no layer, for an unknown cause. So the zero of these shifts is unsure by about that much, and those from the blank were mostly more negative than the measured ones.", "threshold_shift_of_all_cells_V": {"mean": 0.143, "standard_error": 0.076, "cells": 128, "mean_from_the_stack_with_no_layer": 0.407}, "r2SCAN": {"vacuum_step_hafnia_less_silica_eV": -2.418, "slab_gap_eV": 3.29, "highest_filled_state_shares": {"O": 0.94, "Si": 0.04, "Hf": 0.0, "In": 0.0, "Be": 0.02}, "lowest_empty_state_shares": {"O": 0.43, "Si": 0.01, "Hf": 0.45, "In": 0.09, "Be": 0.01}, "threshold_shift_V": 1.189, "largest_force_left_eV_per_angstrom": 0.424, "dopants": {"Be": {"effective_coordination_number": 2.89, "oxygen_bond_angstrom": 1.562, "share_of_its_oxygens_on_Si": 0.44, "share_of_its_oxygens_on_Hf": 0.56}, "In": {"effective_coordination_number": 4.36, "oxygen_bond_angstrom": 2.095, "share_of_its_oxygens_on_Si": 0.5, "share_of_its_oxygens_on_Hf": 0.6}}, "Si_O_Si_bridges": 38, "oxygens_on_one_Si": 20, "O_O_bonds": 0}, "structure_from_the_learned_potentials": {"cell_angstrom": [10.5, 10.5, 28.0], "elements": "O Si O O Si Si O O O O O Si O Si O Si O O Si O O O O Si Si O Si O Si O Si O O O Si Si O O Si O O O Si O Si O Si Si Si O O O Si Si O O O Si O O O O O O O Si O O O O O O O O O Hf Hf O O O O O O O O Hf O O O O O O O Hf O O O O O O Hf Hf O O O O Hf O Hf Hf O O O Hf Hf O O O O Hf O O O Hf O Hf O O O Hf Hf Hf O Hf O Hf O Hf Hf Hf Hf O O Hf In Be O Be In Be O Be O Be O O O O O Be O", "tags": "10000011001001100010110110111100101010111001000100110000111000100000101021221112222212211222121221111221111112211112122111212222222222111122111111111111111111111", "positions_angstrom": [[8.533, 9.477, 9.637], [5.124, 1.172, 6.232], [5.323, 3.706, 8.57], [8.865, 1.651, 5.935], [7.66, 2.62, 6.454], [10.136, 1.412, 6.905], [5.942, 9.835, 11.443], [3.698, 0.408, 10.408], [8.237, 4.099, 6.202], [4.528, 6.225, 8.576], [1.251, 4.802, 11.46], [8.641, 9.618, 8.062], [7.549, 8.554, 5.21], [4.566, 6.914, 13.515], [2.893, 3.054, 12.219], [0.167, 6.698, 8.596], [8.772, 8.165, 7.36], [3.753, 8.69, 9.037], [2.83, 9.955, 9.421], [9.89, 0.076, 7.784], [9.563, 3.948, 10.18], [4.803, 1.331, 12.601], [0.75, 8.021, 7.8], [0.553, 8.422, 11.092], [3.397, 1.866, 13.208], [2.434, 0.303, 8.096], [6.156, 8.24, 11.32], [7.501, 7.834, 12.082], [2.24, 3.613, 10.859], [3.337, 4.342, 9.968], [5.025, 7.752, 8.621], [9.002, 6.321, 5.392], [6.012, 1.718, 10.284], [10.246, 2.674, 7.934], [6.632, 0.204, 16.231], [6.013, 2.256, 8.767], [2.29, 0.699, 13.273], [3.163, 4.462, 7.173], [10.22, 2.595, 9.608], [10.159, 7.045, 17.192], [4.907, 7.426, 12.029], [3.552, 1.296, 5.852], [1.809, 5.321, 6.87], [2.781, 4.154, 17.038], [9.44, 5.14, 6.42], [1.423, 5.681, 8.424], [2.34, 0.419, 6.486], [9.656, 3.96, 15.103], [8.935, 7.883, 5.752], [7.305, 10.165, 7.338], [1.545, 9.382, 10.256], [10.058, 3.742, 16.702], [4.047, 4.688, 8.565], [1.264, 8.144, 6.251], [5.156, 1.198, 7.87], [0.493, 4.634, 6.15], [6.155, 7.846, 9.757], [5.111, 0.679, 11.156], [9.602, 1.313, 10.325], [9.471, 5.82, 7.898], [0.996, 1.225, 6.08], [10.416, 8.448, 5.347], [9.68, 2.512, 14.426], [2.024, 6.709, 6.004], [6.22, 2.295, 5.742], [6.49, 9.203, 6.289], [7.465, 2.416, 8.058], [5.609, 8.139, 7.145], [10.46, 7.204, 10.132], [2.268, 9.375, 5.964], [1.336, 2.605, 10.026], [5.518, 10.246, 5.555], [4.432, 5.097, 22.74], [1.642, 1.442, 16.392], [6.917, 10.346, 20.972], [8.392, 3.346, 22.359], [0.807, 5.412, 17.072], [0.556, 8.881, 19.06], [7.416, 6.789, 16.762], [1.667, 3.343, 20.973], [4.434, 8.595, 22.736], [6.914, 3.347, 20.976], [9.639, 3.355, 20.772], [4.435, 1.596, 22.737], [3.224, 5.989, 13.583], [5.802, 5.097, 21.266], [4.392, 10.348, 20.779], [6.989, 10.427, 17.837], [7.05, 9.264, 15.601], [1.667, 6.843, 20.975], [1.992, 1.591, 22.787], [9.687, 1.598, 22.725], [3.169, 1.089, 18.331], [0.553, 5.094, 21.258], [5.619, 1.688, 19.198], [7.246, 8.598, 22.788], [1.991, 5.091, 22.788], [0.441, 5.031, 14.882], [5.784, 8.478, 19.116], [0.225, 1.33, 18.955], [1.269, 5.889, 13.126], [0.556, 8.592, 21.256], [4.388, 6.848, 20.781], [0.544, 4.878, 18.964], [9.739, 10.042, 17.024], [9.726, 5.491, 12.533], [8.881, 0.007, 18.771], [3.674, 2.482, 14.687], [8.77, 8.418, 16.145], [0.557, 1.592, 21.255], [7.247, 1.595, 22.786], [8.219, 4.557, 18.472], [9.909, 9.385, 11.802], [1.566, 10.382, 17.887], [9.746, 3.262, 18.682], [1.992, 8.594, 22.787], [4.339, 8.164, 14.521], [6.916, 6.846, 20.977], [1.669, 10.344, 20.97], [3.336, 8.229, 16.21], [1.739, 9.378, 15.979], [5.932, 6.013, 14.022], [9.685, 5.099, 22.732], [6.586, 3.377, 18.626], [9.687, 8.595, 22.728], [8.393, 6.844, 22.36], [4.387, 3.352, 20.782], [9.639, 6.847, 20.771], [7.245, 5.096, 22.79], [3.137, 3.342, 22.366], [8.393, 10.345, 22.357], [5.804, 1.596, 21.265], [9.642, 10.347, 20.771], [3.139, 10.342, 22.363], [4.775, 6.279, 16.622], [3.462, 2.295, 16.622], [2.352, 6.576, 16.607], [6.958, 6.952, 18.745], [3.139, 6.842, 22.366], [5.805, 8.597, 21.265], [4.898, 10.385, 18.609], [5.011, 0.502, 16.501], [3.355, 9.128, 17.989], [6.354, 5.306, 15.896], [8.074, 6.356, 13.295], [10.123, 4.79, 11.228], [9.242, 7.889, 14.278], [8.725, 1.285, 14.663], [0.922, 0.48, 14.691], [10.03, 7.837, 18.563], [8.523, 8.331, 18.676], [9.39, 9.182, 13.292], [8.2, 1.962, 18.722], [3.493, 5.497, 16.843], [1.222, 7.68, 12.379], [8.234, 4.784, 14.928], [7.458, 1.357, 15.499], [5.893, 5.236, 19.152], [5.749, 3.603, 16.81], [9.267, 10.388, 10.579], [9.47, 10.439, 14.243]]}, "structure_after_r2SCAN": {"cell_angstrom": [10.5, 10.5, 28.0], "elements": "O Si O O Si Si O O O O O Si O Si O Si O O Si O O O O Si Si O Si O Si O Si O O O Si Si O O Si O O O Si O Si O Si Si Si O O O Si Si O O O Si O O O O O O O Si O O O O O O O O O Hf Hf O O O O O O O O Hf O O O O O O O Hf O O O O O O Hf Hf O O O O Hf O Hf Hf O O O Hf Hf O O O O Hf O O O Hf O Hf O O O Hf Hf Hf O Hf O Hf O Hf Hf Hf Hf O O Hf In Be O Be In Be O Be O Be O O O O O Be O", "tags": "10000011001001100010110110111100101010111001000100110000111000100000101021221112222212211222121221111221111112211112122111212222222222111122111111111111111111111", "positions_angstrom": [[8.526, 9.504, 9.638], [5.124, 1.172, 6.232], [5.323, 3.706, 8.57], [8.865, 1.651, 5.935], [7.66, 2.62, 6.454], [10.136, 1.412, 6.905], [5.933, 9.889, 11.489], [3.703, 0.422, 10.419], [8.237, 4.099, 6.202], [4.528, 6.225, 8.576], [1.271, 4.924, 11.34], [8.641, 9.618, 8.062], [7.549, 8.554, 5.21], [4.631, 7.024, 13.595], [2.814, 3.17, 12.222], [0.167, 6.698, 8.596], [8.772, 8.165, 7.36], [3.753, 8.69, 9.037], [2.85, 9.97, 9.412], [9.89, 0.076, 7.784], [9.569, 4.016, 10.176], [4.801, 1.463, 12.574], [0.75, 8.021, 7.8], [0.551, 8.489, 11.052], [3.429, 2.038, 13.204], [2.434, 0.303, 8.096], [6.176, 8.299, 11.322], [7.554, 7.919, 12.029], [2.203, 3.668, 10.82], [3.352, 4.323, 9.955], [5.025, 7.752, 8.621], [9.002, 6.321, 5.392], [6.024, 1.73, 10.283], [10.246, 2.674, 7.934], [6.573, 0.566, 16.117], [6.013, 2.256, 8.767], [2.36, 0.85, 13.37], [3.163, 4.462, 7.173], [10.188, 2.644, 9.605], [10.256, 7.502, 17.132], [4.969, 7.482, 12.087], [3.552, 1.296, 5.852], [1.809, 5.321, 6.87], [2.847, 4.719, 17.007], [9.44, 5.14, 6.42], [1.423, 5.681, 8.424], [2.34, 0.419, 6.486], [9.822, 4.256, 15.061], [8.935, 7.883, 5.752], [7.305, 10.165, 7.338], [1.535, 9.436, 10.211], [10.341, 4.05, 16.62], [4.047, 4.688, 8.565], [1.264, 8.144, 6.251], [5.156, 1.198, 7.87], [0.493, 4.634, 6.15], [6.142, 7.888, 9.766], [5.108, 0.725, 11.169], [9.544, 1.383, 10.334], [9.471, 5.82, 7.898], [0.996, 1.225, 6.08], [10.416, 8.448, 5.347], [9.77, 2.772, 14.41], [2.024, 6.709, 6.004], [6.22, 2.295, 5.742], [6.49, 9.203, 6.289], [7.465, 2.416, 8.058], [5.609, 8.139, 7.145], [10.457, 7.24, 10.125], [2.268, 9.375, 5.964], [1.301, 2.626, 10.038], [5.518, 10.246, 5.555], [4.349, 5.596, 22.614], [1.623, 1.897, 16.258], [6.834, 10.845, 20.846], [8.308, 3.846, 22.233], [0.95, 5.868, 16.996], [0.336, 9.412, 18.961], [7.568, 7.157, 16.592], [1.584, 3.842, 20.848], [4.351, 9.094, 22.611], [6.831, 3.846, 20.851], [9.556, 3.854, 20.646], [4.352, 2.095, 22.611], [3.291, 6.092, 13.606], [5.719, 5.596, 21.141], [4.309, 10.847, 20.654], [6.897, 10.959, 17.742], [7.064, 9.613, 15.594], [1.584, 7.342, 20.85], [1.909, 2.09, 22.661], [9.604, 2.097, 22.6], [3.087, 1.614, 18.203], [0.47, 5.593, 21.133], [5.481, 2.115, 19.105], [7.163, 9.096, 22.662], [1.908, 5.59, 22.663], [0.562, 5.382, 14.839], [5.585, 9.016, 18.979], [0.169, 1.863, 18.828], [1.387, 5.998, 13.011], [0.473, 9.091, 21.13], [4.305, 7.348, 20.655], [0.387, 5.323, 18.844], [9.658, 10.594, 16.917], [9.801, 5.575, 12.536], [8.774, 0.404, 18.674], [3.708, 2.795, 14.61], [8.826, 8.808, 16.05], [0.474, 2.092, 21.13], [7.164, 2.094, 22.661], [8.008, 4.629, 17.589], [9.938, 9.49, 11.758], [1.42, 10.929, 17.756], [9.651, 3.679, 18.494], [1.909, 9.093, 22.661], [4.326, 8.302, 14.548], [6.833, 7.345, 20.851], [1.586, 10.843, 20.844], [3.18, 8.869, 16.053], [1.508, 9.806, 15.832], [5.985, 6.186, 14.177], [9.602, 5.598, 22.607], [6.499, 3.711, 18.56], [9.604, 9.094, 22.602], [8.31, 7.344, 22.234], [4.304, 3.851, 20.656], [9.556, 7.346, 20.645], [7.162, 5.595, 22.664], [3.054, 3.841, 22.24], [8.31, 10.844, 22.231], [5.721, 2.095, 21.139], [9.56, 10.846, 20.645], [3.056, 10.841, 22.237], [5.157, 6.606, 16.987], [3.464, 2.825, 16.543], [2.566, 7.11, 16.705], [6.607, 7.456, 18.386], [3.056, 7.341, 22.24], [5.722, 9.096, 21.139], [4.759, 10.862, 18.469], [4.912, 0.737, 16.33], [3.151, 9.659, 17.878], [6.609, 5.47, 15.985], [8.182, 6.538, 13.29], [10.141, 4.896, 11.201], [9.264, 8.164, 14.213], [8.661, 1.583, 14.558], [0.788, 0.99, 14.578], [9.895, 8.254, 18.499], [8.352, 8.75, 18.467], [9.414, 9.419, 13.236], [8.131, 2.384, 18.867], [3.71, 6.052, 16.988], [1.279, 7.793, 12.334], [8.383, 5.022, 14.887], [7.367, 1.72, 15.333], [6.104, 5.626, 19.107], [5.503, 3.86, 16.798], [9.259, 10.445, 10.546], [9.39, 10.727, 14.135]]}, "run_times": ["melt and quench of 2 cells with the learned potential PET-MAD, 64 runs (161 atoms): 4,097 to 6,039 s each on 4 vCPUs (AMD EPYC).", "r²SCAN relaxation, 128 runs (161 atoms): 120 to 942 s each on 16 vCPUs (AMD EPYC, Intel Xeon).", "HSE06 single point, 4 runs (161 atoms): 430 to 622 s each on 16 vCPUs (AMD EPYC)."]}